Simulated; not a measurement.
{"fragment": "TaBr", "formula": "TaBr", "covered_by": "Ta*, 25 in the cell, or 17.9 a nm²", "face": "Al₃Ta(110)", "about": "Part of a network of reactions for the thermal atomic layer deposition of Al3Ta on itself. The slab was cut from the crystal at rev-vdW-DF2's lattice (a = 3.846, c = 8.550 Å), and is 8.1 Å thick, with its lowest 57% of atoms held and Al outermost. In rev-vdW-DF2 it had the lowest surface energy of 23 endings of 9 low-index faces that aren't polar, each in its smallest cell, at chemical potentials midway between those of the film's equilibria with its two neighbouring solids. In rev-vdW-DF2's tests of this slab with Cl, CO and an adatom, a finer k-mesh than the energies' moved an energy of adsorption by up to 0.01 eV (0.7%), a wider cell (where the site was the same) by 0.01 eV (0.6%), and more held layers by 0.04 eV (2.3%), where the percentages are of those energies' mean size.", "method": "Plane-wave PAW DFT in our DFT code. rev-vdW-DF2 made the structures and vibrations, from starts that learned potentials proposed, and r²SCAN+rVV10, optB88-vdW and RPBE are single points on those structures. optB88-vdW is close kin to rev-vdW-DF2, so their agreement shows little. RPBE has no dispersion, so it binds large fragments too weakly, to the slab and to each other. A star marks what is adsorbed. Energies are electronic, with no zero-point energy unless they say so. PET-MAD ran with D3 dispersion. The slab is Al66Ta18, with its lowest 48 atoms held, in a cell of 1.40 nm² by 27.5 Å, with a dipole correction. Its k-mesh is 2×2 shifted for structures and 3×3 for energies, which are extrapolated from a Gaussian smearing of 0.2 eV. Each energy had a search for lower electronic states. rev-vdW-DF2's also tested for a magnet, and the other methods have spin only where it found one. In a bond or a structure the slab's atoms are marked (s) and the layer's (l), and z is from the slab's highest atom under the layer alone. Atoms count as bonded within 1.22 times the sum of their covalent radii plus 0.1 Å, and hollows of different stacking aren't told apart. Wavenumbers are with the slab held still, so by the reduced mass the stretch of a bond to one of its atoms is too low, by up to about half where that atom is much the lighter. The layer is held still too, so the stretch of a heavy atom's bond to one of its light atoms can be several times too low. The layer serves as the surface. Its atoms stay near their places in the lowest arrangement found in which all touch the slab, and none of the slab's moves by over about 1.8 Å. Each energy is taken against that layer alone. Whatever the equation names is added to the whole layer. Whether such a layer would form, or last at a process's temperature, isn't tested here.", "the_layer_alone_in_rev-vdW-DF2": {"copies_by_their_bonds": {"Ta to 1 Al": 11, "Ta to 4 Al and 1 Ta": 6, "Ta to 5 Al": 6, "Ta to 2 Al": 2}, "contacts_of_bonding_length_between_copies": {"Ta–Ta": 77}, "it_rebuilds_the_face": "It moves atoms of the slab by up to about 1.1 Å."}, "known_errors": ["Against 9 binding energies of H, O and small molecules on Ru, Rh and Ir, derived from measurements, the mean absolute error was 0.33 eV (29% of the mean size) in rev-vdW-DF2, 0.49 (43%) in r²SCAN+rVV10, 0.33 (29%) in optB88-vdW and 0.29 (25%) in RPBE. In rev-vdW-DF2, all of them were too strong. RPBE's error is mostly that of NH₃ and two alkanes, which it binds too weakly or not at all. In rev-vdW-DF2, 7 differences between them of over 0.2 eV (0.61 on average) were 25% off, and 100% had the right sign. So rev-vdW-DF2 missed our pass mark (0.2 eV and 25%, with differences under 50% off and 85% right in sign). Trends between faces are barely tested. No measured case had a halogen, a precursor or a large ligand, or was on Mo or a compound.", "In all 26 whole reactions that were checked against tabulated enthalpies (of metal halides, carbonyls and RuO₄), all four methods put the way from the gaseous precursor to the film too far uphill, by a mean 1.6 to 1.9 eV a molecule (47% to 57% of the mean size). Their spread doesn't show this error, and how it's shared among the steps is unknown.", "That check is of clean faces. Among spectators only two values were checked, water's binding among O on Ru and CO's barrier to burning among O on Rh (with 0.44 of a layer, against the measured 0.5), and the mean absolute error was 0.18 eV (20% of the mean size) in rev-vdW-DF2, 0.33 (37%) in r²SCAN+rVV10, 0.18 (21%) in optB88-vdW and 0.27 (30%) in RPBE. These are too few for a pass.", "A lower arrangement may exist. A fragment that is no step's reactant has seldom had such a start.", "Of 161 random states and tops on covered faces, a search twice as long from another seed found one lower by over 0.1 eV for 29 (18%), by 1.12 eV at most, and only a higher one for 25. It found one for 1 of the 2 that had none.", "In 14 random cases with no spin in the narrower cells, VASP's r²SCAN+rVV10 gave the saddles' heights over their two ends within 0.008 eV of this program's on average (1.0% of their mean size), and 0.04 eV at worst."], "search": "The learned potential PET-MAD relaxed 40 starts, and then 16 changes to the lowest. Another learned potential relaxed the lowest again, with more starts. DFT relaxed 5 of the proposed structures.", "reaction": "Ta(solid) + HBr(g) → TaBr* + 0.5 H2(g)", "its_energy_eV": {"covered": {"rev-vdW-DF2": -2.54, "r²SCAN+rVV10": -2.91, "optB88-vdW": -2.56, "RPBE": -2.1, "range": "0.81 eV, 32% of their mean size (0.37 eV without RPBE)", "signs": "agree"}, "clean": {"rev-vdW-DF2": -0.24, "r²SCAN+rVV10": -0.33, "optB88-vdW": -0.37, "RPBE": -0.25}}, "rise_from_the_clean_face_eV": {"rev-vdW-DF2": -2.31, "r²SCAN+rVV10": -2.57, "optB88-vdW": -2.19, "RPBE": -1.85, "range": "0.72 eV, 32% of their mean size (0.38 eV without RPBE)", "signs": "agree"}, "in_rev-vdW-DF2": {"bonded": "Ta to 7 Ta; Br to 3 Ta", "bonded_on_the_clean_face": "Ta to 5 Al", "bonds_to_the_slab_Å": {"Ta1–Ta(l)": [2.65, 2.66, 2.68, 3.01, 3.04, 3.1, 3.37], "Br2–Ta(l)": [2.83, 2.88, 2.96]}, "own_bonds_Å": {"Ta1–Br2": 2.94}, "bader_charge_e": -0.72, "bader_charges_e": {"Ta1": -0.06, "Br2": -0.65}, "work_function_eV": {"the_layer_alone": 4.11, "with_it": 4.12}, "wavenumbers_cm-1": "56 64 82 116 126 135", "structure_Å": "Ta1 0.00 0.00 2.87; Br2 -2.19 -1.32 4.31; Ta(l) 0.74 -0.02 0.29; Ta(l) -1.01 2.20 1.81; Ta(l) -3.27 0.78 2.66; Ta(l) 1.94 -2.09 1.90; Ta(l) -1.98 -0.26 0.50; Ta(l) -0.74 -2.39 1.97; Ta(l) 1.97 2.11 1.91; Ta(l) -3.52 -2.23 1.98"}, "run_times": ["a search for a fragment's layers with the learned potential PET-MAD (114 atoms): 4,065 s on 16 vCPUs (AMD EPYC).", "anneals by molecular dynamics, and relaxations with a learned potential, and not DFT (109 atoms): 120 s on one shared H100.", "relaxations with a learned potential, and not DFT, 2 runs (109 to 111 atoms): 1 to 9 s each on one shared H100.", "rev-vdW-DF2 relaxation of a slab in our DFT code, 6 runs (109 to 111 atoms): 289 to 684 s each on 16 vCPUs (AMD EPYC, Intel Xeon).", "rev-vdW-DF2 single point on a slab in our DFT code, with a search for lower electronic states, 5 runs (109 to 111 atoms): 120 to 2,273 s each on 16 vCPUs (AMD EPYC, Intel Xeon).", "a search for a fragment's poses with the learned potential PET-MAD (111 atoms): 324 s on 16 vCPUs (AMD EPYC).", "r²SCAN+rVV10 single point on a slab in our DFT code, with a search for lower electronic states, 2 runs (109 to 111 atoms): 231 to 425 s each on 16 vCPUs (AMD EPYC).", "optB88-vdW single point on a slab in our DFT code, with a search for lower electronic states, 2 runs (109 to 111 atoms): 173 to 207 s each on 16 vCPUs (Intel Xeon).", "RPBE single point on a slab in our DFT code, with a search for lower electronic states, 2 runs (109 to 111 atoms): 94 to 157 s each on 16 vCPUs (AMD EPYC, Intel Xeon).", "rev-vdW-DF2 force constants of an adsorbate by finite differences in our DFT code (111 atoms): 361 s on 16 vCPUs (AMD EPYC)."]}